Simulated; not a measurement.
{"formula": "CuNbF6", "space_group": "Fm-3m", "property": "phonon spectrum", "method": {"name": "harmonic phonons by finite displacements in r²SCAN", "program": "Our DFT code for the forces and phonopy 4.13 for the interpolation, with our own scripts for the force constants and sums", "known_error": "In our tests of r²SCAN, 11 of 136 crystals with a measured structure had an imaginary mode, and in 7 crystals whose lowest mode was at 20i to 73i cm⁻¹, VASP's lay within 9 cm⁻¹ of it."}, "notes": ["The force constants are from frozen waves at 3 distinct wavevectors, on a superlattice that is at least 11 Å across.", "The LO–TO splitting is from Born charges and ε∞ found by perturbation theory in our DFT code with r²SCAN.", "The optical frequencies at Γ are without the shift of the longitudinal modes.", "The zone's boundary is listed only where a wave doubles the cell.", "The dispersion's lines are in the reciprocal axes of the conventional cell, and run from Γ up to the wave that doubles the primitive cell. A point with * is interpolated, which is least sure for the lowest branches, and can make a real mode imaginary. At ζ = 0 the longitudinal modes have their shift for that direction.", "A negative frequency is an imaginary one.", "The remaining notes are on the crystal's structure and ground state.", "r²SCAN puts Cu's and Ag's filled d levels too high, so such a compound's gap is typically 1 to 2 eV too narrow, and can close."], "caution": "Some of these results are doubtful; see the notes after them.", "structure": {"cell": {"a": 8.13}, "sites": [["Cu", "4a", 0, 0, 0], ["Nb", "4b", 0.5, 0.5, 0.5], ["F", "24e", 0.2643, 0, 0]], "relaxed_in": "r²SCAN", "starting_structure": "a calculated one from the Open Quantum Materials Database"}, "values": {"has_imaginary_modes": true, "most_imaginary_frequency_cm-1": -55, "most_imaginary_at": "Γ", "highest_frequency_cm-1": 666, "optical_frequencies_at_gamma_cm-1": [-55, -55, -55, -39, -39, -39, 42, 42, 42, 214, 214, 214, 247, 247, 247, 513, 513, 579, 579, 579, 636], "highest_longitudinal_frequency_at_gamma_cm-1": 640, "frequencies_at_zone_boundary_cm-1": {"X": [-55, -51, -51, -27, 27, 27, 39, 49, 49, 110, 110, 134, 204, 204, 211, 232, 232, 250, 513, 570, 585, 585, 598, 602], "L": [-46, -37, -37, -9, 9, 9, 68, 68, 98, 109, 109, 114, 184, 184, 222, 236, 236, 244, 541, 541, 549, 549, 605, 666]}, "dispersion_cm-1": {"(ζ, 0, 0)": {"ζ = 0": [-55, -55, -55, -39, -39, -39, 0, 0, 0, 42, 42, 89, 214, 214, 224, 247, 247, 247, 513, 513, 579, 579, 636, 640], "ζ = 1/4*": [-54, -52, -52, -36, -30, -30, 12, 12, 44, 58, 58, 95, 213, 213, 217, 244, 244, 247, 513, 521, 579, 579, 621, 646], "ζ = 1/2*": [-52, -47, -47, -30, -15, -15, 23, 23, 65, 87, 87, 112, 206, 211, 211, 238, 238, 249, 513, 541, 582, 582, 599, 641], "ζ = 3/4*": [-54, -49, -49, -27, 23, 23, 39, 39, 55, 106, 106, 129, 206, 206, 207, 234, 234, 250, 513, 568, 580, 584, 584, 626], "ζ = 1": [-55, -51, -51, -27, 27, 27, 39, 49, 49, 110, 110, 134, 204, 204, 211, 232, 232, 250, 513, 570, 585, 585, 598, 602]}, "(ζ, ζ, 0)": {"ζ = 0": [-55, -55, -55, -39, -39, -39, 0, 0, 0, 42, 42, 89, 214, 214, 224, 247, 247, 247, 513, 513, 579, 579, 636, 640], "ζ = 1/4*": [-51, -51, -50, -34, 10, 16, 16, 19, 57, 66, 73, 99, 200, 213, 220, 243, 244, 246, 516, 523, 568, 580, 617, 652], "ζ = 1/2*": [-44, -42, -29, -27, 28, 32, 43, 55, 84, 100, 112, 115, 180, 209, 211, 238, 240, 242, 525, 540, 550, 586, 601, 649], "ζ = 3/4*": [-50, -38, -34, 14, 32, 32, 39, 57, 61, 114, 115, 125, 191, 203, 210, 233, 236, 246, 520, 544, 574, 594, 594, 625], "ζ = 1": [-55, -51, -51, -27, 27, 27, 39, 49, 49, 110, 110, 134, 204, 204, 211, 232, 232, 250, 513, 570, 585, 585, 598, 602]}, "(ζ, ζ, ζ)": {"ζ = 0": [-55, -55, -55, -39, -39, -39, 0, 0, 0, 42, 42, 89, 214, 214, 224, 247, 247, 247, 513, 513, 579, 579, 636, 640], "ζ = 1/8*": [-54, -54, -54, -36, -29, -29, 16, 16, 36, 54, 54, 93, 210, 210, 224, 245, 245, 246, 516, 516, 576, 576, 626, 649], "ζ = 1/4*": [-51, -48, -48, -28, -7, -7, 40, 40, 67, 79, 79, 103, 200, 200, 223, 242, 242, 246, 523, 523, 568, 568, 615, 658], "ζ = 3/8*": [-47, -40, -40, -17, 8, 8, 61, 61, 89, 100, 100, 111, 189, 189, 222, 238, 238, 245, 532, 532, 558, 558, 608, 664], "ζ = 1/2": [-46, -37, -37, -9, 9, 9, 68, 68, 98, 109, 109, 114, 184, 184, 222, 236, 236, 244, 541, 541, 549, 549, 605, 666]}}, "density_of_states": {"bin_width_cm-1": 40, "percent_of_modes": [10, 10, 11, 2, 5, 15, 6, 0, 0, 0, 0, 0, 2, 8, 9, 4, 3], "percent_imaginary": 16.8}, "mean_frequency_cm-1": null, "zero_point_energy_meV_per_atom": null, "vibrational_entropy_J_per_K_mol_atoms": null, "isochoric_heat_capacity_J_per_K_mol_atoms": null}, "ground_state": {"method": "r²SCAN", "program": "our DFT code", "energy_above_hull_meV_per_atom": 46, "magnetic_order": "none"}, "notes_on_the_results": {"notes": ["There are imaginary modes at 3 of the 3 wavevectors that were calculated. The lowest calculated mode is 55i cm⁻¹ at Γ. It has 100% of its kinetic energy on F. F moves furthest. So the crystal would distort at 0 K, unless zero-point motion prevents it. Heat can make such a structure stable, which harmonic phonons can't show.", "The sums over the modes don't count as values, since they need every mode to be real. With every imaginary mode, which is 16.8% of all, taken as a real one of the same size, the sums over the zone give a mean frequency of 228 cm⁻¹, a zero-point energy of 42.4 meV per atom, and at 298 K an entropy of 38.5 and a heat capacity of 21.4 J/(K·mol of atoms). The lowest gap in the spectrum runs from 134 to 179 cm⁻¹."]}, "run_times": {"this_property": ["Our DFT code, r²SCAN single point (8 atoms, 8×8×8 k-mesh): 8 s on 4 vCPUs (AMD EPYC).", "Our DFT code, r²SCAN single point, 11 runs: from 15 s (8 atoms, 8×8×8 k-mesh) to 39 s (16 atoms, 256 k-points) on 16 vCPUs (AMD EPYC), summing to 4.6 min.", "Our DFT code, r²SCAN DFPT permittivity and Born charges with their ground state (8 atoms, 7×7×7 k-mesh, further k-points of its own for the field's response): 8 s on 16 vCPUs (AMD EPYC).", "phonopy, phonon spectrum and thermal properties from given force constants (8 atoms): 3 s on 4 vCPUs (AMD EPYC).", "phonopy, phonon density of states from given force constants (8 atoms): 3 s on 4 vCPUs (AMD EPYC).", "phonopy, phonon dispersion from given force constants (8 atoms): 2 s on 4 vCPUs (AMD EPYC).", "Together these used 77 vCPU-minutes."]}}